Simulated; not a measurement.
{"formula": "Bi3TeSe2", "space_group": "P-3m1", "property": "phonon-limited electrical resistivity", "method": {"name": "An attempt at harmonic phonons and their coupling to the electrons by linear response in r²SCAN, without spin–orbit coupling", "program": "dft", "known_error": "In our tests, several metals that have been made had an imaginary phonon in PBEsol, and of the 48 that didn't, three had one in r²SCAN."}, "notes": ["The second relaxation and the linear response have no dispersion forces."], "caution": "The crystal's structure or ground state is in some doubt; see the notes after the results.", "structure": {"cell": {"a": 4.277, "c": 24.01}, "sites": [["Bi", "2c", 0, 0, 0.1172], ["Bi", "2d", "1/3", "2/3", 0.2721], ["Bi", "2d", "1/3", "2/3", 0.5357], ["Te", "2c", 0, 0, 0.3465], ["Se", "2d", "1/3", "2/3", 0.056], ["Se", "2d", "1/3", "2/3", 0.8044]], "relaxed_in": "r²SCAN+rVV10", "starting_structure": "a calculated one from the Open Quantum Materials Database"}, "values": {"resistivity_300K_microohm_cm": null}, "ground_state": {"method": "r²SCAN+rVV10", "program": "dft", "energy_above_hull_meV_per_atom": 9, "magnetic_order": "none"}, "notes_on_the_results": {"notes": ["No value is given. Its phonons are real at the calculated wavevectors but come out imaginary between them, as they do in a crystal that is nearly unstable, or on a mesh that is too coarse. One such is 0.9i meV, at q = (0, 0, 0.5) in the reciprocal axes of the cell that is given, which may be a real instability or the interpolation's fault. There were 2 runs, in which the phonons' mesh, the k-points and the Fermi surface's mesh stood for supercells of the following widths. At 13, 39 and 103 Å, some phonons came out imaginary between the calculated wavevectors. At 17, 34 and 103 Å, the same happened. No larger mesh was tried, by our limits on a calculation's memory and time. For the linear response, the crystal was first relaxed again in r²SCAN, where its volume is 4.2% larger, its cell's proportions change by 4% and its atoms move by up to 0.12 Å. Spin–orbit coupling is left out, which may matter with Bi.", "The remaining notes are on the crystal's structure and ground state.", "Another structure of this formula, one from OQMD in space group P-3m1 too but with its atoms arranged differently, lies 7 meV per atom below the crystal.", "The ground state's bands, in r²SCAN+rVV10, touch or overlap only slightly, and that functional can close a real gap."]}, "run_times": {"this_property": ["r²SCAN single point (12 atoms, 27 k-points): 11 s on 4 vCPUs (Intel Xeon).", "r²SCAN relaxation, 2 runs (12 atoms): 16 s (144 k-points, 7 steps) and 17 s (288 k-points, 2 steps) on 16 vCPUs (Intel Xeon).", "r²SCAN DFPT electron–phonon coupling with its ground state, Boltzmann resistivity and Eliashberg equations, stopped early after an imaginary phonon, 2 runs (12 atoms): 3.1 h (243 k-points, 9-point q-mesh) and 3.4 h (128 k-points, 16-point q-mesh) on 60 vCPUs (Intel Xeon).", "Together these used 388 vCPU-hours."]}}